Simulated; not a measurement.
{"formula": "C20H13N3OS", "space_group": "P-1", "property": "refractive index and optical absorption", "method": {"name": "r²SCAN+rVV10 by independent particles, moved to HSE06's gap, without excitons, local fields, phonons or spin–orbit coupling", "program": "dft", "known_error": "In our tests on three crystals of molecules or rare-gas atoms the refractive index was 6 to 9% too high, partly because their relaxed cells are denser than the measured ones."}, "notes": ["Local fields, which are strong in a molecule or a molecular ion, would lower the index most along its bonds, and can halve the birefringence, though they hardly changed a carbonate's.", "The onsets rest on HSE06's gap, which is too narrow in such crystals, and leave out excitons, which lower a real edge and so take back much of that error, or reverse it. In our two tests, that gap lay 0.3 and 0.4 eV above the measured edge of absorption.", "Coordinates of k are in the reciprocal axes of the conventional cell."], "caution": "The crystal's structure or ground state is in some doubt; see the notes after the results.", "structure": {"cell": {"a": 8.77, "b": 8.965, "c": 10.227, "alpha": 112.13, "beta": 91.66, "gamma": 91.9}, "sites": [["C", "2i", 0.0172, 0.2297, 0.1462], ["C", "2i", 0.0275, 0.5262, 0.2533], ["C", "2i", 0.0763, 0.3814, 0.1572], ["C", "2i", 0.091, 0.6813, 0.2578], ["C", "2i", 0.088, 0.4885, 0.6559], ["C", "2i", 0.1009, 0.8205, 0.3824], ["C", "2i", 0.0975, 0.7893, 0.7699], ["C", "2i", 0.1496, 0.6934, 0.136], ["C", "2i", 0.1513, 0.6442, 0.6689], ["C", "2i", 0.1634, 0.9391, 0.7822], ["C", "2i", 0.1729, 0.9614, 0.3862], ["C", "2i", 0.2212, 0.8346, 0.1382], ["C", "2i", 0.2279, 0.0639, 0.7888], ["C", "2i", 0.2376, 0.968, 0.2652], ["C", "2i", 0.3186, 0.1935, 0.7804], ["C", "2i", 0.3921, 0.461, 0.8625], ["C", "2i", 0.4058, 0.1086, 0.1679], ["C", "2i", 0.4258, 0.1569, 0.6745], ["C", "2i", 0.4822, 0.72, 0.3351], ["C", "2i", 0.5015, 0.4358, 0.7617], ["H", "2i", 0.0618, 0.1234, 0.0675], ["H", "2i", 0.0562, 0.8169, 0.4785], ["H", "2i", 0.1382, 0.5901, 0.0369], ["H", "2i", 0.1637, 0.3836, 0.0848], ["H", "2i", 0.1829, 0.0677, 0.4827], ["H", "2i", 0.2637, 0.8398, 0.0415], ["H", "2i", 0.3338, 0.1129, 0.0801], ["H", "2i", 0.3781, 0.5814, 0.9405], ["H", "2i", 0.3983, 0.7444, 0.4155], ["H", "2i", 0.4349, 0.0326, 0.6038], ["H", "2i", 0.4261, 0.4644, 0.239], ["H", "2i", 0.4754, 0.003, 0.1306], ["H", "2i", 0.4813, 0.2163, 0.2112], ["O", "2i", 0.3167, 0.1073, 0.2816], ["N", "2i", 0.1534, 0.3667, 0.5549], ["N", "2i", 0.2623, 0.6358, 0.5791], ["N", "2i", 0.3017, 0.3445, 0.8739], ["S", "2i", 0.2797, 0.4469, 0.4877]], "relaxed_in": "r²SCAN+rVV10", "starting_structure": "a measured one from the Crystallography Open Database"}, "values": {"refractive_index_at_long_wavelengths": 2.12, "electronic_permittivity": 4.49, "refractive_index_at_589_nm": 2.71, "refractive_index_at_589_nm_by_polarisation": {"at 42° from a": 1.63, "at 46° from c": 2.18, "at 27° from b": 3.82}, "birefringence_at_long_wavelengths": 1.038, "birefringence_at_589_nm": 2.192, "abbe_number": null, "onset_of_direct_absorption_at_1_per_μm_eV": 2.31, "onset_above_band_gap_eV": 0.03, "onset_of_direct_absorption_at_10_per_μm_eV": 2.31, "direct_absorption_at_589_nm_per_μm": 0, "efficiency_of_an_ideal_solar_cell_0.5_μm_thick_by_direct_absorption_percent": 11.0}, "ground_state": {"method": "r²SCAN+rVV10", "program": "dft", "energy_above_hull_meV_per_atom": 297, "magnetic_order": "none"}, "notes_on_the_results": {"notes": ["Every transition is moved up by 0.56 eV, which makes the least direct gap 2.31 eV, as in HSE06. The band gap in HSE06 is 2.28 eV, and without phonons nothing is absorbed between the two.", "The transition across r²SCAN+rVV10's least direct gap, at a point near k = (0.33, 0.29, −0.31), is weak: its Kane energy 2|p|²/m is 0.28 eV, as a mean over polarisations. The first transition at that point whose mean Kane energy is 1 eV or more lies 0.09 eV higher. But absorption is strong just above that gap, so the transition across the least direct gap doesn't describe the edge.", "The polarisations' onsets lie close together: their spread, from where one reaches 1 per μm to where all do, is 0.06 eV.", "Up to 9 eV, the mean ε₂, smoothed by 0.1 eV, has 7 peaks, of which the lowest in energy and the most prominent are 9.5 at 2.4 eV, 4.9 at 3.5 eV, 2.9 at 5.8 eV and 2.8 at 6.3 eV.", "The mean index doesn't rise from 656 nm to 486, where it is 2.45 and 1.40, so it has no Abbe number.", "Sunlight (AM1.5G) offers 9.3 mA/cm² above the band gap of 2.28 eV, of which a film 500 nm thick on a mirror, with no reflection at its front, absorbs 6.1. With only the radiative loss of a perfect absorber with that gap, a film's efficiency would be 11.0%.", "The remaining notes are on the crystal's structure and ground state.", "Its volume ends 6% smaller than in the measured structure from which it began. The calculation leaves out thermal and zero-point expansion.", "In our tests on crystals of molecules, so narrow a gap in r²SCAN+rVV10 was typically 25 to 40% narrower than HSE06's, which may itself be too narrow."]}, "run_times": {"this_property": ["HSE06 single point with band energies (76 atoms, 12 k-points, bands at 7 k-points): 88 s on 32 vCPUs (Intel Xeon).", "r²SCAN+rVV10 single point with independent-particle optics (76 atoms, 24 k-points, 301 bands, k·p interpolation between the k-points): 95 s on 16 vCPUs (Intel Xeon).", "r²SCAN+rVV10 single point with independent-particle optics (76 atoms, 24 k-points, 1 k-point for the optics, 98 empty bands): 79 s on 16 vCPUs (Intel Xeon).", "Together these used 93 vCPU-minutes."]}}